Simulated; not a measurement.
{"formula": "TlHCl4", "space_group": "C2/c", "property": "relaxed structure and formation energy", "method": {"name": "r²SCAN+rVV10", "program": "our DFT code", "known_error": "On layered crystals in our tests, it missed measured formation enthalpies by 0.08 eV per atom and volumes by 1.9% on average. Its competing phases and elements may have used any of our builds. Put on one zero, their energies agreed within 0.13 meV per atom in nine of ten, but about one magnetic run in fifty ended in another state."}, "notes": ["A learned potential took the relaxation's first steps, and DFT finished it. No distortion of lower symmetry was looked for, except any that an order of spins or orbitals brings, so the crystal may be unstable against one.", "The values with spin–orbit coupling rest on a further run, with no atom moved. All the others leave it out. In our tests on six compounds, our DFT code and VASP differed by 0.01 eV per atom on average in the coupling's effect on the formation energy.", "The hull is built from a list of measured and predicted phases of these elements, in the same method. Most of those were relaxed by a learned potential and then loosely by DFT, which in a few left the potential's cell as it was.", "Without spin–orbit coupling, which lowers free atoms of Tl, Pb, Bi and Po, the cohesive energy is too high.", "A label such as Cl1 counts that element's sites, in the structure's order.", "The formation energy is relative to hcp Tl, H₂ molecules and Cl₂ molecules.", "Our list of phases has no other structure of this formula, so none was compared.", "The gap of a halide in r²SCAN+rVV10 is typically 25 to 35% too narrow, by our tests."], "values": {"formation_energy_eV_per_atom": -0.782, "energy_above_hull_meV_per_atom": 54, "cohesive_energy_eV_per_atom": 2.44, "band_gap_eV": 2.66, "gap_is_direct": false, "least_direct_gap_eV": 2.75, "density_g_per_cm3": 3.44, "volume_Å3_per_atom": 27.96, "magnetic_order": "none", "formation_energy_with_spin_orbit_eV_per_atom": -0.767, "band_gap_with_spin_orbit_eV": 2.67, "least_direct_gap_with_spin_orbit_eV": 2.76, "dimensions_of_bonding": 2, "is_polar": false, "nearest_neighbours_Å": {"H–Cl": 1.56, "Tl–Cl": 2.57}, "neighbours": {"Tl": "6 Cl (2 at 2.57, 2 at 2.61 and 2 at 2.66 Å) [TlCl₆ octahedron, angles 86 to 93°]", "H": "2 Cl at 1.56 Å (174° apart)", "Cl1": "1 H at 1.56 Å and 1 Tl at 2.61 Å", "Cl2": "2 Tl at 2.57 and 2.66 Å (94° apart)"}, "shortest_distances_of_other_pairs_Å": {"Tl–Tl": 3.83}, "lowest_mixture_of_other_formulas": [{"formula": "TlCl3", "space_group": "C2/m", "share_of_atoms": 0.667, "formation_energy_eV_per_atom": -0.939, "structure_is_from": "the Materials Project"}, {"formula": "HCl", "space_group": "Cmc2_1", "share_of_atoms": 0.333, "formation_energy_eV_per_atom": -0.632, "structure_is_from": "the Materials Project"}], "energy_above_that_mixture_meV_per_atom": 54}, "structure": {"cell": {"a": 5.78, "b": 17.74, "c": 6.568, "beta": 94.7}, "sites": [["Tl", "4e", 0, 0.0557, 0.25], ["H", "4e", 0, 0.6532, 0.25], ["Cl", "8f", 0.2297, 0.3424, 0.8912], ["Cl", "8f", 0.2474, 0.0528, 0.593]], "relaxed_in": "r²SCAN+rVV10", "before_relaxation": {"source": "a calculated one from the Alexandria database", "space_group": "C2/c", "cell": {"a": 5.99, "b": 18.122, "c": 6.788, "beta": 97.02}, "sites": [["Tl", "4e", 0, 0.0555, 0.25], ["H", "4e", 0, 0.6521, 0.25], ["Cl", "8f", 0.2356, 0.3423, 0.877], ["Cl", "8f", 0.2406, 0.0513, 0.5953]]}}, "notes_on_the_results": {"notes": ["Through its 6 Cl, Tl shares edges with 2 Tl.", "The strongest bonds, judged by their lengths, form layers, and the shortest contact between those is Cl–Cl at 3.58 Å.", "No moments survive from a start with parallel spins.", "The band gap is indirect, from a point near k = (0.33, 0, 0.23) to Γ. The least direct gap lies at Γ. Here k is in the reciprocal axes of the conventional cell."]}, "run_times": {"relaxation_and_ground_state": ["The learned potential PET-MAD, first guess at the structure, which DFT may not use (12 atoms): 10 s on 4 vCPUs (AMD EPYC).", "Our DFT code, r²SCAN+rVV10 single point, 2 runs (12 atoms): 10 s (24 k-points) and 25 s (36 k-points, spin-polarised) on 4 vCPUs (Intel Xeon).", "Our DFT code, r²SCAN+rVV10 relaxation, 2 runs (12 atoms): 9 s (108 k-points, 2 steps) and 33 s (36 k-points, 9 steps) on 16 vCPUs (Intel Xeon).", "Our DFT code, r²SCAN+rVV10 single point with band energies (12 atoms, 36 k-points, bands at 65 k-points): 11 s on 16 vCPUs (Intel Xeon).", "Our DFT code, r²SCAN+rVV10 single point with band energies (12 atoms, 36 k-points, bands at 15 k-points): 17 s on 4 vCPUs (Intel Xeon).", "Our DFT code, r²SCAN+rVV10+SOC single point with band energies (12 atoms, 24 k-points, bands at 12 k-points): 10 s on 16 vCPUs (Intel Xeon).", "Together these used 21 vCPU-minutes."]}}